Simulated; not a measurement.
{"formula": "Ni3Cu", "space_group": "C2/m", "property": "surface energy and work function", "of": {"face": "(2 0 -1)", "termination": "half a plane of Cu, with Ni at 0.80 Å beneath it as cut"}, "method": {"name": "r²SCAN on a slab", "program": "dft", "known_error": "In our r²SCAN tests on four faces of Fe and Ni, work functions were 0.25 to 1.0 eV too low, and Fe's mean surface energy matched measurement; other magnets' are untested."}, "notes": ["The slab was started in the crystal's magnetic order, and no other was tried at the face.", "The surface stress is rough: in our test on one face of a metal, it went from 0.8 to 1.9 N/m with the mesh and the thickness.", "The moments are sizes, for each element's outermost atoms, however deep those lie. Each is within a sphere whose radius is about 0.4 of its atom's shortest bond, so a change in that bond at the face changes the value by that alone.", "The cut leaves half of one plane on each side, and a face that ends in a whole plane can have very different values.", "The cut breaks 37.5 Ni–Cu (2.47 to 2.49 Å) and 30.0 Ni–Ni (2.45 to 2.49 Å) bonds per nm², for the two new faces together.", "The slab is bare and stoichiometric. A learned potential (PET-OMat) chose its cut and starting positions, from which r²SCAN relaxed it. A reconstruction may have been missed, and no other thickness was tried.", "The remaining notes are on the crystal's structure and ground state.", "r²SCAN can give a metal moments that are too large, or that the real one lacks, and can choose the wrong order."], "caution": "The crystal's structure or ground state is in some doubt; see the notes after the results.", "structure": {"cell": {"a": 8.217, "b": 2.471, "c": 4.291, "beta": 100.14}, "sites": [["Ni", "2a", 0, 0, 0], ["Ni", "4i", 0.2522, 0, 0.7542], ["Cu", "2d", 0, 0.5, 0.5]], "relaxed_in": "r²SCAN", "starting_structure": "a calculated one from the Alexandria database", "slab": {"atoms": 32, "thickness_A": 12.9, "surface_cell": {"a": 2.47, "b": 10.79, "gamma": 90.0}}}, "values": {"surface_energy_J_per_m2": 2.23, "work_function_eV": 4.61, "tensile_surface_stress_averaged_over_directions_N_per_m": 2.2, "outer_atoms_move_out_from_slab_middle_A": {"Cu": -0.07}, "moment_within_spheres_of_topmost_atoms_μB": {"Ni": 0.86}, "their_moment_within_spheres_in_the_crystal_μB": {"Ni": 0.7}}, "ground_state": {"method": "r²SCAN", "program": "dft", "energy_above_hull_meV_per_atom": 38, "magnetic_order": "ferromagnetic"}, "notes_on_the_results": {"notes": ["Another cut of this face gives 2.23 J/m², as the mean of its two sides.", "The remaining notes are on the crystal's structure and ground state.", "Another structure of this formula, one from Alexandria in space group R-3m, lies 12 meV per atom below the crystal."]}, "run_times": {"this_property": ["The learned potential PET-OMat, first guess at the structure, which DFT may not use (4 atoms): 7 s on 4 vCPUs (Intel Xeon).", "The learned potential PET-OMat, screening and relaxations of candidate slabs, 4 runs (at most 96 atoms): from 30 s (1 face) to 65 s (13 faces) on 16 vCPUs (AMD EPYC), summing to 2.6 min.", "r²SCAN relaxation in a fixed cell, 5 runs (spin-polarised, cell with vacuum, 4 steps): from 33 s (12 atoms, 135 k-points) to 2.0 min (32 atoms, 60 k-points) on 16 vCPUs (AMD EPYC), summing to 6.1 min.", "r²SCAN single point, 10 runs (spin-polarised): from 34 s (4 atoms, 4,620 k-points) to 2.7 min (32 atoms, 132 k-points, cell with vacuum) on 16 vCPUs (AMD EPYC), summing to 13 min.", "Together these used 5.8 vCPU-hours.", "These runs were for 5 cuts of its faces together."]}}